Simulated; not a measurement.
{"material": "amorphous SiO₂/largely crystalline HfO₂ with an oxide layer of 75% Pb and 25% Ta", "family": "dipole layers between amorphous silica and largely crystalline hafnia", "design": {"dopant": "Pb", "codopant": "Ta", "share": 25}, "added_cations_1e14_per_cm2": {"Pb": 5.44, "Ta": 1.81}, "method": "Learned potentials made this structure. NEP89 quenched the two films, and PET-MAD relaxed them, and then, with every mass set to 25 u, melted the middle of the stack at 5000 K, held it at 3200 K for 4.5 ps, cooled it to 1400 K in 9 ps and then to 100 K, and relaxed it. r²SCAN at 500 eV (PAW, Γ point, dipole correction) then relaxed it for up to 12 steps, towards 0.12 eV/Å. Atoms tagged 0 stayed where the potentials put them, and those tagged 2 moved as one body. The undoped stacks' and crystalline oxides' values were calculated beforehand in the DFT code, with the same PAW files. A threshold shift is the vacuum step of a blank, which is the same stack with a layer of HfO₂, less this stack's.", "check_against_measurements": "This method missed its check: for six elements, differences between mean shifts were 0.32 V off, where 0.25 was allowed and predicting no change gives 0.44. That supports a large change's direction, and not its size. The other quantities are unchecked. No measured shift was compared for Pb.", "limits": "There is no silicon channel, gate metal or fixed charge, and the layer was put at the interface by hand. The potentials have no explicit long-range electrostatics. PET-MAD's energies favour large dipoles more than r²SCAN's do, so it probably exaggerates differences between layers. The slab's free faces can set its gap. The melt's height is fixed by an assumed volume for each oxide, which the added thickness mostly repeats.", "note": "This is one small glass. Its step scatters from glass to glass by 0.6 to 1.2 V, depending on the layer, so only the mean of many is a prediction. A state's shares are as the DFT code divides it among the atoms, and another division would give other shares.", "zero_of_the_shifts": "The blank only adds HfO₂ to HfO₂, which should shift nothing, yet its vacuum step lies 0.26 ± 0.05 V from that of the stack with no layer, for an unknown cause. So the zero of these shifts is unsure by about that much, and those from the blank were mostly more negative than the measured ones.", "threshold_shift_of_all_cells_V": {"mean": -0.718, "standard_error": 0.073, "cells": 128, "mean_from_the_stack_with_no_layer": -0.453}, "r2SCAN": {"vacuum_step_hafnia_less_silica_eV": 0.321, "slab_gap_eV": 2.681, "highest_filled_state_shares": {"O": 0.95, "Si": 0.0, "Hf": 0.05, "Pb": 0.01, "Ta": 0.0}, "lowest_empty_state_shares": {"O": 0.38, "Si": 0.03, "Hf": 0.01, "Pb": 0.58, "Ta": 0.0}, "threshold_shift_V": -1.492, "largest_force_left_eV_per_angstrom": 0.087, "dopants": {"Pb": {"effective_coordination_number": 3.51, "oxygen_bond_angstrom": 2.377, "share_of_its_oxygens_on_Si": 0.44, "share_of_its_oxygens_on_Hf": 0.44}, "Ta": {"effective_coordination_number": 5.04, "oxygen_bond_angstrom": 1.964, "share_of_its_oxygens_on_Si": 0.18, "share_of_its_oxygens_on_Hf": 0.64}}, "Si_O_Si_bridges": 44, "oxygens_on_one_Si": 8, "O_O_bonds": 0}, "structure_from_the_learned_potentials": {"cell_angstrom": [10.5, 10.5, 29.0], "elements": "O O O O O Si Si O O O O O O O Si O O Si O O O Si Si Si Si O O Si O O O Si O Si O O O O O O O Si O O O Si O Si O O Si Si O O Si O Si O O Si Si O O O Si O Si O O Si O Si Hf Hf Hf Hf Hf O O O O Hf O O Hf O Hf Hf Hf O O O O Hf O Hf O O O O O O O O O O O O O O O Hf Hf O Hf O Hf O O O Hf O Hf O O O O Hf O Hf O Hf Hf Hf O O O O O O O O O Hf Pb O Pb O O Pb O Pb O Ta O O O O O Ta O Pb Pb", "tags": "1110111100111110000111101000101100000110110110000100000100101100011000012121212121222121221112221112222122112112122122121111221111112122122122111111111111111111111", "positions_angstrom": [[2.305, 8.055, 10.61], [3.135, 8.314, 13.276], [2.185, 4.468, 9.911], [6.349, 4.383, 5.64], [6.999, 9.104, 8.967], [4.74, 8.052, 13.564], [2.968, 3.275, 10.794], [5.196, 7.633, 12.023], [3.03, 7.819, 5.993], [0.044, 4.913, 8.371], [10.486, 0.368, 9.698], [7.677, 3.192, 12.221], [0.64, 7.567, 12.63], [8.54, 4.975, 10.318], [1.921, 8.419, 12.202], [4.617, 9.996, 6.161], [5.6, 1.878, 5.647], [1.66, 4.864, 8.427], [2.139, 3.711, 7.395], [4.962, 6.822, 14.582], [8.112, 0.219, 10.637], [7.303, 4.145, 10.922], [2.512, 9.078, 9.326], [7.954, 4.515, 5.905], [6.294, 6.896, 11.097], [3.749, 8.804, 8.342], [10.024, 2.492, 7.326], [2.183, 3.877, 5.774], [6.528, 3.136, 9.866], [4.959, 3.397, 7.72], [1.856, 2.118, 11.163], [8.869, 2.452, 13.053], [3.728, 3.622, 5.344], [8.817, 10.15, 6.041], [9.662, 0.844, 5.309], [1.021, 2.878, 5.179], [1.15, 9.013, 8.339], [6.37, 5.349, 11.575], [6.226, 6.777, 9.443], [2.187, 6.271, 7.832], [3.519, 3.881, 12.173], [2.508, 0.644, 11.496], [5.723, 0.973, 8.119], [9.413, 8.526, 9.818], [2.796, 10.496, 10.018], [6.803, 7.678, 8.192], [1.872, 5.429, 5.365], [10.202, 9.527, 8.823], [5.679, 7.827, 7.023], [5.476, 9.305, 14.317], [5.149, 3.364, 6.092], [10.038, 2.383, 5.698], [9.385, 9.998, 7.542], [8.171, 4.303, 7.52], [5.798, 0.552, 6.537], [4.072, 2.471, 9.898], [9.48, 3.697, 8.268], [8.848, 3.365, 5.158], [9.767, 1.647, 11.923], [4.233, 8.568, 6.827], [7.926, 9.152, 10.272], [9.193, 2.678, 9.57], [7.244, 10.468, 6.158], [8.555, 5.945, 5.388], [9.135, 7.288, 6.107], [3.724, 0.748, 12.497], [5.376, 2.426, 8.932], [8.223, 7.359, 7.466], [0.26, 7.228, 6.285], [1.817, 6.752, 6.321], [8.934, 8.699, 5.306], [9.381, 1.305, 10.393], [0.746, 1.316, 23.405], [4.315, 4.798, 19.442], [3.341, 3.067, 22.32], [1.081, 8.533, 19.979], [8.589, 6.566, 22.297], [6.126, 4.098, 19.447], [2.224, 4.815, 22.025], [2.1, 7.966, 18.313], [7.47, 4.817, 22.013], [4.756, 5.554, 16.091], [4.712, 3.071, 23.794], [7.154, 10.061, 23.83], [6.006, 1.315, 23.417], [9.744, 1.161, 17.421], [3.342, 6.568, 22.318], [8.01, 4.83, 19.417], [8.587, 10.066, 22.296], [1.898, 3.064, 23.842], [10.003, 4.99, 18.752], [1.005, 6.51, 20.243], [7.454, 4.94, 17.49], [6.006, 4.816, 23.414], [9.956, 3.066, 23.772], [0.75, 4.814, 23.407], [8.737, 3.14, 20.271], [2.579, 1.43, 17.694], [4.502, 3.686, 17.565], [4.751, 1.323, 21.835], [4.752, 8.317, 21.834], [7.155, 6.567, 23.828], [1.897, 6.567, 23.834], [10.014, 8.032, 18.663], [7.47, 8.316, 22.01], [9.998, 1.32, 21.816], [2.981, 2.441, 15.039], [3.076, 3.202, 20.182], [9.999, 8.32, 21.817], [4.477, 9.241, 17.214], [3.043, 9.816, 20.095], [6.008, 8.314, 23.412], [5.999, 9.869, 16.237], [7.154, 3.068, 23.83], [0.75, 8.318, 23.405], [3.687, 6.556, 20.239], [3.339, 10.07, 22.317], [4.71, 10.07, 23.789], [5.911, 4.107, 15.494], [1.896, 10.067, 23.838], [0.635, 6.5, 17.872], [10.398, 6.288, 16.121], [2.562, 3.335, 16.916], [6.049, 8.478, 19.408], [9.957, 6.568, 23.772], [4.71, 6.568, 23.794], [2.114, 4.851, 18.361], [4.208, 8.151, 18.966], [7.508, 2.005, 18.416], [9.35, 1.383, 19.407], [8.485, 10.139, 20.091], [0.972, 4.51, 20.091], [8.588, 3.067, 22.297], [2.198, 1.213, 19.629], [2.223, 1.319, 22.022], [9.999, 4.815, 21.819], [8.199, 3.001, 16.103], [2.226, 8.32, 22.024], [4.749, 4.821, 21.834], [5.869, 1.363, 16.347], [9.954, 10.072, 23.771], [7.47, 1.316, 22.019], [0.641, 3.247, 16.214], [7.965, 8.509, 19.069], [2.604, 0.207, 15.627], [0.396, 0.552, 14.978], [9.75, 9.836, 13.579], [8.162, 6.667, 20.121], [8.477, 1.276, 14.121], [8.476, 5.357, 15.453], [4.69, 6.35, 17.939], [1.738, 4.28, 13.891], [7.557, 7.987, 11.347], [9.797, 2.018, 15.797], [0.643, 2.53, 19.56], [2.911, 5.023, 15.712], [7.532, 9.046, 17.138], [9.807, 3.417, 13.928], [1.436, 10.026, 12.177], [6.52, 3.008, 17.221], [0.579, 0.01, 19.651], [10.284, 6.323, 10.806], [4.868, 2.402, 13.598]]}, "structure_after_r2SCAN": {"cell_angstrom": [10.5, 10.5, 29.0], "elements": "O O O O O Si Si O O O O O O O Si O O Si O O O Si Si Si Si O O Si O O O Si O Si O O O O O O O Si O O O Si O Si O O Si Si O O Si O Si O O Si Si O O O Si O Si O O Si O Si Hf Hf Hf Hf Hf O O O O Hf O O Hf O Hf Hf Hf O O O O Hf O Hf O O O O O O O O O O O O O O O Hf Hf O Hf O Hf O O O Hf O Hf O O O O Hf O Hf O Hf Hf Hf O O O O O O O O O Hf Pb O Pb O O Pb O Pb O Ta O O O O O Ta O Pb Pb", "tags": "1110111100111110000111101000101100000110110110000100000100101100011000012121212121222121221112221112222122112112122122121111221111112122122122111111111111111111111", "positions_angstrom": [[2.171, 8.014, 10.566], [3.003, 8.338, 13.15], [2.188, 4.465, 9.888], [6.349, 4.383, 5.64], [6.985, 9.098, 8.961], [4.625, 8.143, 13.336], [2.945, 3.244, 10.742], [5.048, 7.698, 11.793], [3.03, 7.819, 5.993], [0.044, 4.913, 8.371], [10.472, 0.387, 9.664], [7.516, 3.167, 12.117], [0.48, 7.584, 12.592], [8.494, 4.979, 10.293], [1.747, 8.44, 12.136], [4.617, 9.996, 6.161], [5.6, 1.878, 5.647], [1.66, 4.864, 8.427], [2.139, 3.711, 7.395], [4.944, 6.941, 14.35], [8.094, 0.214, 10.615], [7.229, 4.18, 10.864], [2.499, 9.06, 9.332], [7.954, 4.515, 5.905], [6.224, 6.915, 11.028], [3.749, 8.804, 8.342], [10.024, 2.492, 7.326], [2.183, 3.877, 5.774], [6.488, 3.173, 9.798], [4.959, 3.397, 7.72], [1.792, 2.122, 11.066], [8.729, 2.46, 12.922], [3.728, 3.622, 5.344], [8.817, 10.15, 6.041], [9.662, 0.844, 5.309], [1.021, 2.878, 5.179], [1.15, 9.013, 8.339], [6.305, 5.382, 11.535], [6.219, 6.742, 9.386], [2.187, 6.271, 7.832], [3.509, 3.909, 12.076], [2.351, 0.635, 11.51], [5.723, 0.973, 8.119], [9.4, 8.53, 9.814], [2.802, 10.449, 10.076], [6.803, 7.678, 8.192], [1.872, 5.429, 5.365], [10.202, 9.527, 8.823], [5.679, 7.827, 7.023], [5.382, 9.433, 13.971], [5.149, 3.364, 6.092], [10.038, 2.383, 5.698], [9.385, 9.998, 7.542], [8.171, 4.303, 7.52], [5.798, 0.552, 6.537], [4.047, 2.414, 9.87], [9.48, 3.697, 8.268], [8.848, 3.365, 5.158], [9.715, 1.704, 11.863], [4.233, 8.568, 6.827], [7.914, 9.145, 10.269], [9.146, 2.673, 9.532], [7.244, 10.468, 6.158], [8.555, 5.945, 5.388], [9.135, 7.288, 6.107], [3.421, 0.767, 12.657], [5.353, 2.413, 8.921], [8.223, 7.359, 7.466], [0.26, 7.228, 6.285], [1.817, 6.752, 6.321], [8.934, 8.699, 5.306], [9.353, 1.305, 10.358], [0.304, 1.531, 22.974], [3.943, 5.015, 19.106], [2.899, 3.281, 21.889], [0.707, 8.745, 19.552], [8.147, 6.781, 21.866], [5.768, 4.267, 19.066], [1.782, 5.03, 21.594], [1.731, 8.166, 17.889], [7.027, 5.032, 21.581], [4.562, 5.676, 15.821], [4.27, 3.285, 23.362], [6.712, 10.275, 23.399], [5.564, 1.529, 22.985], [9.381, 1.239, 17.156], [2.9, 6.783, 21.886], [7.614, 5.053, 18.963], [8.145, 10.281, 21.865], [1.456, 3.279, 23.41], [9.587, 5.215, 18.269], [0.56, 6.72, 19.795], [6.928, 5.155, 17.026], [5.564, 5.031, 22.982], [9.514, 3.281, 23.341], [0.308, 5.028, 22.976], [8.368, 3.389, 19.835], [2.3, 1.642, 17.339], [4.197, 3.882, 17.212], [4.309, 1.537, 21.404], [4.309, 8.531, 21.402], [6.713, 6.781, 23.397], [1.454, 6.781, 23.403], [9.646, 8.245, 18.221], [7.028, 8.53, 21.578], [9.556, 1.534, 21.384], [2.7, 2.719, 14.739], [2.716, 3.385, 19.761], [9.557, 8.535, 21.386], [4.14, 9.334, 16.762], [2.676, 10.011, 19.66], [5.566, 8.528, 22.981], [5.697, 10.009, 15.901], [6.712, 3.282, 23.399], [0.308, 8.532, 22.974], [3.259, 6.779, 19.834], [2.897, 10.284, 21.885], [4.268, 10.284, 23.357], [5.562, 4.135, 15.07], [1.453, 10.282, 23.406], [0.27, 6.73, 17.431], [9.973, 6.549, 15.69], [2.245, 3.541, 16.62], [5.688, 8.776, 18.944], [9.515, 6.782, 23.34], [4.268, 6.783, 23.362], [1.755, 5.08, 17.996], [3.84, 8.363, 18.586], [7.098, 2.117, 18.088], [8.994, 1.572, 19.109], [8.09, 10.332, 19.696], [0.511, 4.734, 19.659], [8.145, 3.282, 21.866], [1.836, 1.425, 19.237], [1.781, 1.533, 21.591], [9.556, 5.029, 21.388], [7.899, 3.152, 15.854], [1.783, 8.535, 21.593], [4.307, 5.036, 21.403], [5.486, 1.513, 15.975], [9.512, 10.287, 23.339], [7.028, 1.53, 21.588], [0.313, 3.46, 16.053], [7.616, 8.716, 18.665], [2.452, 0.452, 15.123], [0.189, 0.752, 14.788], [9.475, 9.77, 13.788], [7.732, 6.872, 19.68], [8.268, 1.307, 13.98], [8.171, 5.44, 14.999], [4.374, 6.528, 17.631], [1.652, 4.401, 13.568], [7.495, 7.982, 11.327], [9.54, 2.19, 15.605], [0.276, 2.739, 19.136], [2.686, 5.268, 15.381], [7.277, 9.208, 16.703], [9.594, 3.504, 13.769], [1.228, 10.017, 12.077], [6.163, 3.14, 16.906], [0.207, 0.218, 19.33], [10.275, 6.27, 10.843], [4.903, 2.518, 13.516]]}, "run_times": ["melt and quench of 2 cells with the learned potential PET-MAD, 64 runs (163 atoms): 2,686 to 6,185 s each on 4 vCPUs (AMD EPYC).", "r²SCAN relaxation, 128 runs (163 atoms): 104 to 767 s each on 16 vCPUs (AMD EPYC, Intel Xeon).", "HSE06 single point, 4 runs (163 atoms): 394 to 766 s each on 16 vCPUs (AMD EPYC, Intel Xeon)."]}